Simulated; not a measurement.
{"material": "GaN with Zn on 8.33% of the cation sites and O on 8.33% of the anion sites, stress-free", "series": ["Wurtzites with 4 Zn on cation sites and 4 O on anion sites, in a cell of 48 formula units, stress-free: the host changes", "GaN with 4 X on cation sites and 4 O on anion sites, in a cell of 48 formula units, stress-free: the element X changes", "GaN with n Zn on cation sites and n O on anion sites, in a cell of 48 formula units, stress-free: the number n changes"], "method": "Plane-wave PAW DFT in our DFT code, with static nuclei, in a neutral periodic cell of 48 formula units, Ga44Zn4N44O4. Structures were searched with the learned potential PET-MAD, which also proposed the steps, and relaxed on r²SCAN+rVV10's forces at the k-point (¼, ¼, ¼). Values in r²SCAN, PBEsol and LDA are each relaxed again in that functional, on its own lattice, and HSE06's are single points on the r²SCAN+rVV10 structures. Energies, gaps and charges are taken on four k-points that include Γ, after a search for lower electronic states, which also tries spin in the main method, and in the others if the gap is narrow. A gap is between the last filled and the first empty level there, a defect's included. The smooth cutoff is centred at 570 eV, or 510 eV in HSE06. The cell's size and c/a are free, and it keeps its hexagonal or cubic shape. The cations are in one fixed quasi-random arrangement. Coordinations are Hoppe's effective ones, with their weighted bond lengths. PET-MAD tried each compensating vacancy or guest anion on each site in turn, separately in each stress-free phase. The layered structure is the wurtzite's own cell, relaxed with each column's mean buckling held at zero, so it needn't be a minimum. Rock salt and zinc blende have a quasi-random arrangement of their own. Two cells' levels are lined up by the mean electrostatic potential at their N atoms. There is no vibrational, surface or interface energy.", "known_errors": ["The checks against measurements give mean differences, for r²SCAN+rVV10 unless another method is named. Our marks were set beforehand. A value's is in brackets, and changes between compositions or stresses have to be within 50% of their size, with 80% going the right way.", "The lattice constant a, against AlScN and GaScN films: 0.8% off on 13 values (mark 1%); the changes are 31% off; 9 of 9 go the right way. This met our marks.", "The ratio c/a, against AlScN, AlBN, GaScN and ZnMgO films: 0.9% off on 20 values (mark 1.5%); the changes are 33% off; 12 of 12 go the right way. This met our marks.", "The HSE06 gap, against AlScN, AlBN, AlYN and ZnMgO films: 12% off on 13 values (mark 10%); the changes are 39% off; 7 of 8 go the right way. This missed our marks.", "The dopant's share past which rock salt is lower than wurtzite, against where it first appears in films: 33% off on 4 values (mark 25%). This missed our marks. It's 49% against 35 to 40% in AlScN, 37% against 58% in ZnMgO, and 19% against 30% in AlCrN.", "Other dopants weren't checked, nor the effects of vacancies or strain.", "VASP's r²SCAN+rVV10 differs by 1% on 7 energies (of 339 meV per formula unit on average).", "In undoped crystals, on 33 energies (of 350 meV per formula unit on average), the differences from the RPA are 3% for r²SCAN+rVV10, 5% for r²SCAN, 9% for PBEsol, 6% for LDA and 4% for HSE06.", "A doped cell's stress-free phases are searched twice, the second time harder. So a lower form may remain.", "Another quasi-random arrangement of the dopants changed 36 energies between phases by 5% on average, and 27 meV per formula unit at most."], "energy_over_the_wurtzite_phase_meV_per_formula_unit": {"layered hexagonal (held flat)": {"r²SCAN+rVV10": 441.3, "r²SCAN": 447.0, "PBEsol": 422.1, "LDA": 439.1, "HSE06": 442.6, "methods_agree_on_the_sign": "yes"}, "rock salt": {"r²SCAN+rVV10": 804.8, "r²SCAN": 859.5, "PBEsol": 781.2, "LDA": 798.5, "HSE06": 871.3, "methods_agree_on_the_sign": "yes"}, "zinc blende": {"r²SCAN+rVV10": 8.0, "r²SCAN": 8.3, "PBEsol": 6.1, "LDA": 5.1, "HSE06": 13.1, "methods_agree_on_the_sign": "yes"}}, "lowest_of_these": {"r²SCAN+rVV10": "wurtzite", "r²SCAN": "wurtzite", "PBEsol": "wurtzite", "LDA": "wurtzite", "HSE06": "wurtzite"}, "changes": {"from": "GaN, stress-free", "the layered hexagonal (held flat) phase's energy over the wurtzite phase's, in meV per formula unit": {"r²SCAN+rVV10": -48.9, "r²SCAN": -48.4, "PBEsol": -46.0, "LDA": -47.9, "HSE06": -47.1, "methods_agree_on_the_sign": "yes"}, "the rock salt phase's energy over the wurtzite phase's, in meV per formula unit": {"r²SCAN+rVV10": -86.5, "r²SCAN": -87.6, "PBEsol": -79.3, "LDA": -82.1, "HSE06": -83.8, "methods_agree_on_the_sign": "yes"}, "the zinc blende phase's energy over the wurtzite phase's, in meV per formula unit": {"r²SCAN+rVV10": -5.7, "r²SCAN": -5.7, "PBEsol": -5.5, "LDA": -5.7, "HSE06": -5.8, "methods_agree_on_the_sign": "yes"}, "the wurtzite phase's gap, in eV": {"r²SCAN+rVV10": -0.26, "r²SCAN": -0.26, "PBEsol": -0.24, "LDA": -0.26, "HSE06": -0.23, "methods_agree_on_the_sign": "yes"}, "the wurtzite phase's last filled and first empty levels, in eV": {"HSE06": [-0.03, -0.26]}}, "phases": {"wurtzite": {"search": "PET-MAD relaxed 251 starts, of which 251 kept this phase, and r²SCAN+rVV10 refined 14.", "r²SCAN+rVV10": {"a_A": 3.182, "c_A": 5.18, "c_over_a": 1.628, "mean_u": 0.3767, "least_and_most_buckling_of_a_column_A": [0.58, 0.67], "volume_per_cation_site_A3": 22.71, "by_element": {"Ga": {"coordination": 4.0, "bond_A": 1.94, "bader_charge_e": 1.68}, "Zn": {"coordination": 3.9, "bond_A": 2.008, "bader_charge_e": 1.15}, "N": {"coordination": 4.0, "bond_A": 1.94, "bader_charge_e": -1.66}, "O": {"coordination": 3.8, "bond_A": 1.995, "bader_charge_e": -1.34}}}, "r²SCAN": {"a_A": 3.19, "c_A": 5.191}, "PBEsol": {"a_A": 3.188, "c_A": 5.192}, "LDA": {"a_A": 3.157, "c_A": 5.145}, "gap_eV": {"r²SCAN+rVV10": 2.11, "r²SCAN": 2.1, "PBEsol": 1.65, "LDA": 1.87, "HSE06": 3.03}, "lowest_sites_found": [{"what": "O", "bonded_sites": ["Ga", "Ga", "Ga", "Zn"], "nearest_dopant_A": 1.9}, {"what": "O", "bonded_sites": ["Ga", "Ga", "Ga", "Zn"], "nearest_dopant_A": 1.9}, {"what": "O", "bonded_sites": ["Ga", "Ga", "Ga", "Zn"], "nearest_dopant_A": 1.9}, {"what": "O", "bonded_sites": ["Ga", "Ga", "Zn", "Zn"], "nearest_dopant_A": 1.9}]}, "layered hexagonal (held flat)": {"r²SCAN+rVV10": {"a_A": 3.308, "c_A": 4.7, "c_over_a": 1.421, "mean_u": 0.5, "least_and_most_buckling_of_a_column_A": [0.0, 0.0], "volume_per_cation_site_A3": 22.27, "by_element": {"Ga": {"coordination": 3.6, "bond_A": 1.937, "bader_charge_e": 1.72}, "Zn": {"coordination": 3.5, "bond_A": 1.996, "bader_charge_e": 1.19}, "N": {"coordination": 3.6, "bond_A": 1.94, "bader_charge_e": -1.7}, "O": {"coordination": 3.1, "bond_A": 1.941, "bader_charge_e": -1.35}}}, "r²SCAN": {"a_A": 3.308, "c_A": 4.745}, "PBEsol": {"a_A": 3.313, "c_A": 4.722}, "LDA": {"a_A": 3.284, "c_A": 4.669}, "gap_eV": {"r²SCAN+rVV10": 1.8, "r²SCAN": 1.77, "PBEsol": 1.31, "LDA": 1.57, "HSE06": 2.64}, "last_filled_and_first_empty_levels'_shifts_from_the_wurtzite_phase_eV": {"HSE06": [0.4, 0.01]}}, "rock salt": {"search": "PET-MAD relaxed 251 starts, of which 251 kept this phase, and r²SCAN+rVV10 refined 18.", "r²SCAN+rVV10": {"a_A": 4.22, "volume_per_cation_site_A3": 18.78, "by_element": {"Ga": {"coordination": 5.9, "bond_A": 2.098, "bader_charge_e": 1.77}, "Zn": {"coordination": 6.0, "bond_A": 2.197, "bader_charge_e": 1.22}, "N": {"coordination": 5.9, "bond_A": 2.099, "bader_charge_e": -1.75}, "O": {"coordination": 5.9, "bond_A": 2.17, "bader_charge_e": -1.4}}}, "r²SCAN": {"a_A": 4.229}, "PBEsol": {"a_A": 4.23}, "LDA": {"a_A": 4.191}, "gap_eV": {"r²SCAN+rVV10": 1.23, "r²SCAN": 1.21, "PBEsol": 0.62, "LDA": 0.64, "HSE06": 2.05}, "last_filled_and_first_empty_levels'_shifts_from_the_wurtzite_phase_eV": {"HSE06": [0.15, -0.82]}, "lowest_sites_found": [{"what": "O", "bonded_sites": ["Ga", "Ga", "Ga", "Ga", "Ga", "Ga"], "nearest_dopant_A": 4.7}, {"what": "O", "bonded_sites": ["Ga", "Ga", "Ga", "Ga", "Ga", "Ga"], "nearest_dopant_A": 3.7}, {"what": "O", "bonded_sites": ["Ga", "Ga", "Ga", "Ga", "Ga", "Ga"], "nearest_dopant_A": 4.7}, {"what": "O", "bonded_sites": ["Ga", "Ga", "Ga", "Ga", "Ga", "Ga"], "nearest_dopant_A": 3.7}]}, "zinc blende": {"search": "PET-MAD relaxed 251 starts, of which 251 kept this phase, and r²SCAN+rVV10 refined 16.", "r²SCAN+rVV10": {"a_A": 4.495, "volume_per_cation_site_A3": 22.71, "by_element": {"Ga": {"coordination": 4.0, "bond_A": 1.94, "bader_charge_e": 1.67}, "Zn": {"coordination": 3.9, "bond_A": 2.006, "bader_charge_e": 1.15}, "O": {"coordination": 3.8, "bond_A": 1.992, "bader_charge_e": -1.33}, "N": {"coordination": 4.0, "bond_A": 1.941, "bader_charge_e": -1.65}}}, "r²SCAN": {"a_A": 4.505}, "PBEsol": {"a_A": 4.504}, "LDA": {"a_A": 4.462}, "gap_eV": {"r²SCAN+rVV10": 1.94, "r²SCAN": 1.94, "PBEsol": 1.49, "LDA": 1.7, "HSE06": 2.85}, "last_filled_and_first_empty_levels'_shifts_from_the_wurtzite_phase_eV": {"HSE06": [0.03, -0.16]}, "lowest_sites_found": [{"what": "O", "bonded_sites": ["Ga", "Ga", "Ga", "Zn"], "nearest_dopant_A": 1.9}, {"what": "O", "bonded_sites": ["Ga", "Ga", "Zn", "Zn"], "nearest_dopant_A": 1.9}, {"what": "O", "bonded_sites": ["Ga", "Ga", "Zn", "Zn"], "nearest_dopant_A": 1.9}, {"what": "O", "bonded_sites": ["Ga", "Ga", "Ga", "Zn"], "nearest_dopant_A": 1.9}]}}, "r²SCAN+rVV10_structure_of_the_wurtzite_phase": {"cell_A": [[9.546, 0.0, 0.0], [0.0, 11.023, 0.0], [0.0, 0.0, 10.36]], "fractional_positions": {"Ga": "0.9992 0.0007 0.0000; 0.1669 0.2502 0.9994; 0.0008 0.1678 0.2497; 0.1651 0.4164 0.2516; 0.9948 0.0020 0.5012; 0.1676 0.2510 0.4999; 0.0005 0.1672 0.7495; 0.1627 0.4155 0.7516; 0.9990 0.5001 0.0000; 0.1649 0.7497 0.0004; 0.9975 0.6670 0.2494; 0.1654 0.9166 0.2442; 0.9997 0.4990 0.4993; 0.1662 0.7453 0.5007; 0.9986 0.6665 0.7498; 0.1671 0.9174 0.7511; 0.3328 0.0004 0.9993; 0.4998 0.2507 0.0000; 0.3319 0.1677 0.2505; 0.5021 0.4154 0.2435; 0.4994 0.2436 0.5011; 0.3342 0.1657 0.7499; 0.3342 0.4988 0.0009; 0.5004 0.7499 0.9940; 0.3295 0.6656 0.2528; 0.5004 0.9214 0.2523; 0.5019 0.7511 0.5010; 0.3324 0.6707 0.7519; 0.4988 0.9175 0.7501; 0.6673 0.0007 0.9990; 0.8330 0.2502 0.9990; 0.6676 0.1663 0.2494; 0.8328 0.4161 0.2490; 0.6666 0.9988 0.4994; 0.8338 0.2497 0.4999; 0.6652 0.1668 0.7486; 0.8320 0.4168 0.7494; 0.6658 0.4988 0.0013; 0.8338 0.7508 0.0005; 0.8336 0.9159 0.2497; 0.6726 0.5029 0.5026; 0.8313 0.7494 0.5006; 0.6671 0.6655 0.7497; 0.8332 0.9169 0.7499", "Zn": "0.3417 0.0044 0.5037; 0.5061 0.4128 0.7540; 0.3276 0.5034 0.4960; 0.6756 0.6631 0.2533", "N": "0.0005 0.0013 0.1892; 0.1664 0.2509 0.1868; 0.0010 0.1653 0.4381; 0.1614 0.4146 0.4374; 0.0011 0.9999 0.6873; 0.1678 0.2512 0.6888; 0.0000 0.1668 0.9376; 0.1667 0.4175 0.9385; 0.9998 0.5004 0.1878; 0.1672 0.7499 0.1892; 0.9991 0.6669 0.4383; 0.0006 0.5003 0.6880; 0.1658 0.7504 0.6874; 0.9999 0.6664 0.9376; 0.1654 0.9161 0.9401; 0.3324 0.9993 0.1895; 0.4998 0.2480 0.1897; 0.3321 0.1729 0.4350; 0.3317 0.9987 0.6946; 0.4988 0.2454 0.6846; 0.3333 0.1667 0.9393; 0.4987 0.4168 0.9453; 0.3341 0.5010 0.1917; 0.3349 0.6746 0.4367; 0.5055 0.9136 0.4352; 0.4990 0.7492 0.6906; 0.3323 0.6664 0.9398; 0.5001 0.9165 0.9404; 0.6668 0.9991 0.1870; 0.8341 0.2488 0.1875; 0.6678 0.1663 0.4373; 0.8326 0.4154 0.4374; 0.6667 0.9990 0.6880; 0.8336 0.2495 0.6879; 0.6661 0.1669 0.9375; 0.8334 0.4167 0.9376; 0.6667 0.4950 0.1879; 0.8384 0.7539 0.1854; 0.6652 0.6660 0.4437; 0.8345 0.9160 0.4381; 0.6705 0.5021 0.6865; 0.8338 0.7510 0.6894; 0.6666 0.6666 0.9399; 0.8335 0.9176 0.9376", "O": "0.1568 0.9127 0.4344; 0.5080 0.4134 0.4363; 0.4906 0.7546 0.1832; 0.3249 0.5051 0.6937"}}, "run_times": ["one phase's search with PET-MAD, and its r²SCAN+rVV10 relaxations in our DFT code, 6 runs (96 atoms): 782 to 2,183 s each on 4 vCPUs (AMD EPYC).", "one route's r²SCAN+rVV10 relaxations and elastic bands in our DFT code, with starts and steps from PET-MAD (96 atoms): 931 s on 4 vCPUs (AMD EPYC).", "r²SCAN+rVV10 single points in our DFT code, with a search for lower electronic states and Bader charges (96 atoms): 1,557 s on 8 vCPUs (Intel Xeon).", "the phases, bands and saddle relaxed again in r²SCAN, in our DFT code, with steps from PET-MAD (96 atoms): 2,134 s on 8 vCPUs (Intel Xeon).", "r²SCAN single points in our DFT code, with a search for lower electronic states (96 atoms): 161 s on 8 vCPUs (AMD EPYC).", "the phases, bands and saddle relaxed again in PBEsol, in our DFT code, with steps from PET-MAD (96 atoms): 797 s on 8 vCPUs (Intel Xeon).", "PBEsol single points in our DFT code, with a search for lower electronic states (96 atoms): 235 s on 8 vCPUs (Intel Xeon).", "the phases, bands and saddle relaxed again in LDA, in our DFT code, with steps from PET-MAD (96 atoms): 1,036 s on 8 vCPUs (Intel Xeon).", "LDA single points in our DFT code, with a search for lower electronic states (96 atoms): 204 s on 8 vCPUs (Intel Xeon).", "HSE06 single points in our DFT code, with a search for lower electronic states (96 atoms): 59 s on one H100."]}